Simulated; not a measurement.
{"formula": "SrCaGa2Sn2", "space_group": "P6_3/mmc", "property": "electric field gradients and quadrupole couplings", "method": {"name": "r²SCAN", "program": "dft", "known_error": "In our tests on 74 crystals, 83 quadrupole couplings of various elements lay typically 10% from the measured ones, and within 25% four times in five, though small ones can be far off."}, "notes": ["The gradients are for atoms at rest. Vzz is the tensor's principal value of largest size. A coupling is the size of eQVzz/h, for the isotope's tabulated quadrupole moment Q (Stone, IAEA, INDC(NDS)-0833, 2021).", "Spin–orbit coupling is left out, which can move the gradients at and beside Sn. In our tests it moved some heavy elements' by next to nothing, and Bi's in Bi₂Se₃ by over half."], "caution": "Some of these results are doubtful; see the notes after them.", "values": {"sites": {"Sr": {"Vzz_1e21_V_per_m2": 2.47, "asymmetry": 0.0, "isotope": "87Sr", "quadrupole_coupling_size_MHz": 18.2, "highest_NQR_line_MHz": 3.04}, "Ca": {"Vzz_1e21_V_per_m2": 0.72, "asymmetry": 0.0, "isotope": "43Ca", "quadrupole_coupling_size_MHz": 0.706, "highest_NQR_line_MHz": 0.151}, "Ga": {"Vzz_1e21_V_per_m2": 4.66, "asymmetry": 0.0, "Vzz_axis": "along c", "isotope": "69Ga", "quadrupole_coupling_size_MHz": 19.3, "highest_NQR_line_MHz": 9.64}, "Sn": {"Vzz_1e21_V_per_m2": -5.23, "asymmetry": 0.0}}}, "structure": {"cell": {"a": 4.5, "c": 18.576}, "sites": [["Sr", "2b", 0, 0, 0.25], ["Ca", "2a", 0, 0, 0], ["Ga", "4f", "1/3", "2/3", 0.1536], ["Sn", "4f", "1/3", "2/3", 0.6089]], "relaxed_in": "r²SCAN", "starting_structure": "a calculated one from the Open Quantum Materials Database"}, "ground_state": {"method": "r²SCAN", "program": "dft", "energy_above_hull_meV_per_atom": 47, "magnetic_order": "none"}, "notes_on_the_results": {"notes": ["By Löwdin's projections, Ga's p orbital along the axis of Vzz holds 0.70 electrons, and the two across it 0.74 each on average. These counts move charge from anions to cations, so they compare only between sites with like neighbours, and to about 0.03 electron. In our tests an imbalance of under 0.2 electron followed the gradient poorly.", "At Sr, Ca and Sn, a coarser mesh of k-points may change the gradient by up to a quarter, or by 0.04 × 10²¹ V/m² where it is small.", "The remaining notes are on the crystal's structure and ground state.", "The crystal lies 47 meV per atom above another structure of this formula, one from OQMD in space group P6_3/mmc too but with its atoms arranged differently."]}, "run_times": {"this_property": ["r²SCAN single point with electric field gradients (12 atoms, 784 k-points): 15 s on 16 vCPUs (Intel Xeon).", "r²SCAN single point with electric field gradients (12 atoms, 363 k-points): 35 s on 4 vCPUs (Intel Xeon).", "r²SCAN single point (12 atoms, 363 k-points): 45 s on 4 vCPUs (Intel Xeon).", "Together these used 9.3 vCPU-minutes."]}}